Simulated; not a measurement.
{"what": "the Si 2p XPS line, atom by atom", "series": ["the Si 2p line in this stack, by the atom's bonds and depth, with typical atoms of the commonest and the most unlike bondings", "the core lines of HfO₂/SiO₂ on Si(001) and of stacks of the same bonding, by the channel's share of Ge", "the Si 2p line of a film, from that of the Si₀.₅Ge₀.₅ beside it, by the film", "the Si 2p line of Si in each bonding at an interface, from that of the Si₀.₅Ge₀.₅ there, by the stack"], "stack": "HfO₂/SiO₂ on Si₀.₅Ge₀.₅(001)", "model": "The clean cell has 289 atoms and is 10.9 × 10.9 Å in the plane. It repeats 16 Å of Si₀.₅Ge₀.₅, 6 Å of amorphous SiO₂, 10 Å of amorphous HfO₂ and 6 Å of amorphous SiO₂, with no vacuum. The cell is a periodic stack of 16 Å of Si₀.₅Ge₀.₅(001), at Si's r²SCAN lattice in the plane, and 10 Å of amorphous HfO₂, of about 9.5 g/cm³, with 6 Å of amorphous SiO₂ between them on each side. The alloy is ordered, and its outermost plane on each face is all Si. The channel's two faces have 24 Si–O and 4 Si–H bonds, and 2 Si–Si between their own atoms. The film has just enough oxygen to close every shell. The learned potentials NEP89 and PET-MAD melted the film and cooled it over about 160 ps, with restraints that kept the faces' chosen bonds, the layers and a small dipole, and kept it from crystallising. It was chosen from several such quenches for a clean gap and a weak field in the channel, in r²SCAN, as HfO₂/SiO₂ on Si(001), whose elements were then changed. r²SCAN made and undid 12 defects in it, to let it settle, and relaxed its atoms and its period. A real interface has many local structures, and this is only one model.", "method": "XPS binding energies by ΔSCF in VASP 6.6.1, with plane waves to 420 eV and PAW potentials, in the screened hybrid HSE06, the meta-GGA r²SCAN and the GGA PBEsol, each self-consistent. A binding energy is the total energy with one core electron taken from one atom, less the ground state's, with the atoms held. The valence electrons relax about the hole. The hole is spherical and has no spin, and the other core electrons are frozen, so there are no multiplets, spin–orbit splittings, satellites or widths. The structures were relaxed beforehand in our DFT code's HSE06. The runs have the one k-point (¼, ¼, ¼). The electron leaves the cell, and the hole's periodic images are removed by this study's own solution of Komsa and Pasquarello's model, with the layers' calculated optical permittivities. That leaves a lone hole at its nearest interface, with the thick layer on each side going on for ever, and with any layer of under 8.5 Å between them as it is. No layer has free carriers. The PAW files are Ge_d_GW, H, Hf_sv_GW, O and Si_GW. VASP's warning from BRMIX comes once, as a charged cell's run starts from neutral atoms' densities, and is harmless there. Where mixing didn't settle, a run went on by direct minimisation, and any error from FEXCP is that first try's.", "known_errors": "Against measurements, this study's HSE06 values (r²SCAN's at metals) were off on average by 0.32 eV (28.4%) in 55 shifts of atoms at interfaces or defects (with the right sign in 50 of the 51 of 0.3 eV or more), 0.33 eV (12.1%) in 16 shifts between layers (with the right sign in 16 of the 16 of 0.3 eV or more) and 0.42 eV (42% of a typical shift of 1 eV) in 38 lines counted from another element's or from a metal's Fermi level. Our marks are 25% with nine right signs in ten for each of the first two groups, and 0.5 eV for the third. By those, the first misses. Without GeO₂'s values, whose miss led us to change Ge's PAW file, the first group was 0.29 eV (26.6%) off, and the first misses. 49 more measured values have no calculated one. A measured peak's assignment to a bonding is itself often inferred, and some were measured on another shell, as Ga's and Ge's 3d. Of the shifts in the first two groups, Si's 36 were 0.20 eV (10.8%) off. As a test of the frozen core, HSE06's shifts between gas molecules were set against all-electron ΔSCF in PySCF: Si 2p was, on average over 5 shifts, 0.26 eV (12%) too large. In r²SCAN, a cell of twice the area moved six shifts in three clean stacks by up to 0.04 eV (4% of a shift of 1 eV), and a 4 × 4 mesh of k-points by up to 0.01. A shift between two layers includes this model's interface dipole. Its error can only be judged from the band offsets, which have the functional's own error too. In our DFT code's HSE06 its barrier for holes from amorphous HfO₂ into amorphous SiO₂, as a mean over its interfaces, is 0.54 eV (53%) under the median of 2 laboratories' measurements.", "conventions": "A shift is positive where the binding energy is higher, and counts from a layer's mean line in the clean stack: Si 2p from that of the Si₀.₅Ge₀.₅. A mean line is that of the layer's regular inner atoms, with their mean initial state and the mean screening of up to three of them. A shift's initial-state part is that of the core's Kohn–Sham level in the ground state, and its final-state part is the rest, which comes from how the hole is screened. Each binding energy is calculated as a difference from the same line in a gas, and put on an absolute scale by the measured Si 2p at 107.3 eV in SiH₄ (as given in Ozaki, arXiv:1607.05544, 2016). A shift uses no measured value. The valence edge of Si₀.₅Ge₀.₅ is its bulk's, at the layer's middle in the clean stack, in each functional's own bands, and a crystal's includes spin–orbit coupling. Its distance from this cell's last filled level is our DFT code's, with r²SCAN's for PBEsol. A measurement from the Fermi level is higher by that level's height over the edge. An IAO charge is an atom's charge in our DFT code's intrinsic atomic orbitals, in HSE06, without the hole. Atoms keep their numbers in the clean stack. A depth counts from the plane that divides two layers, which an interface's own atoms can lie on either side of. Interface 1 is the upper (001) face of Si₀.₅Ge₀.₅ under SiO₂. Interface 2 is the first interface of SiO₂ with HfO₂. Interface 3 is the second interface of SiO₂ with HfO₂. Interface 4 is the lower (001) face of Si₀.₅Ge₀.₅ under SiO₂.", "mean_lines": [{"line": "Si 2p", "layer": "Si₀.₅Ge₀.₅", "inner_atoms": 32, "of_which_a_hole_counts_in_the_mean": 1, "shift_eV": "the zero", "Si 2p binding energy from the valence edge of Si₀.₅Ge₀.₅, eV": {"HSE06": 99.69, "r²SCAN": 99.8, "PBEsol": 100.09}, "standard_deviation_of_their_initial_state_shifts_in_PBEsol_eV": 0.07, "slope_of_the_layer's_initial_state_shifts_along_z_in_PBEsol_eV_per_nm": 0.03, "part of the line that is screening by the other layers, in the continuum model, eV": 0.02}, {"line": "Si 2p", "layer": "amorphous SiO₂ between interfaces 1 and 2", "inner_atoms": 9, "of_which_a_hole_counts_in_the_mean": 3, "shift_eV": {"HSE06": 3.7, "r²SCAN": 3.79, "PBEsol": 3.4}, "Si 2p binding energy from the valence edge of Si₀.₅Ge₀.₅, eV": {"HSE06": 103.39, "r²SCAN": 103.59, "PBEsol": 103.49}, "standard_deviation_of_their_initial_state_shifts_in_PBEsol_eV": 0.22, "slope_of_the_layer's_initial_state_shifts_along_z_in_PBEsol_eV_per_nm": -0.36, "part of the line that is screening by the other layers, in the continuum model, eV": -0.56}, {"line": "Si 2p", "layer": "amorphous SiO₂ between interfaces 3 and 4", "inner_atoms": 8, "of_which_a_hole_counts_in_the_mean": 3, "shift_eV": {"HSE06": 3.88, "r²SCAN": 3.96, "PBEsol": 3.54}, "Si 2p binding energy from the valence edge of Si₀.₅Ge₀.₅, eV": {"HSE06": 103.57, "r²SCAN": 103.76, "PBEsol": 103.63}, "standard_deviation_of_their_initial_state_shifts_in_PBEsol_eV": 0.54, "slope_of_the_layer's_initial_state_shifts_along_z_in_PBEsol_eV_per_nm": -0.12, "part of the line that is screening by the other layers, in the continuum model, eV": -0.57}], "atoms_with_a_hole": [{"atom": "Si82", "place": "1.9 Å into the Si₀.₅Ge₀.₅ from interface 1", "bonds_angstrom": {"Si90": 2.342, "Si74": 2.348, "Si77": 2.363, "Si93": 2.367}, "iao_charge": -0.1, "Si 2p shift, eV": {"HSE06": -0.14, "r²SCAN": -0.15, "PBEsol": -0.15}, "parts_of_PBEsol's_shift_eV": {"initial_state": -0.33, "final_state": 0.18}}, {"atom": "Si91", "place": "0.7 Å into the Si₀.₅Ge₀.₅ from interface 1", "bonds_angstrom": {"H102": 1.477, "O97": 1.661, "Si88": 2.324, "Ge81": 2.34}, "iao_charge": 0.69, "Si 2p shift, eV": {"HSE06": 0.94, "r²SCAN": 0.99, "PBEsol": 0.84}, "parts_of_PBEsol's_shift_eV": {"initial_state": 0.19, "final_state": 0.65}}, {"atom": "Si90", "place": "0.6 Å into the Si₀.₅Ge₀.₅ from interface 1", "bonds_angstrom": {"O101": 1.626, "O98": 1.633, "Ge81": 2.339, "Si82": 2.342}, "iao_charge": 1.09, "Si 2p shift, eV": {"HSE06": 1.52, "r²SCAN": 1.57, "PBEsol": 1.37}, "parts_of_PBEsol's_shift_eV": {"initial_state": 0.63, "final_state": 0.74}}, {"atom": "Si94", "place": "0.5 Å into the Si₀.₅Ge₀.₅ from interface 1", "bonds_angstrom": {"O105": 1.63, "O97": 1.646, "Ge86": 2.342, "Ge85": 2.39}, "iao_charge": 1.1, "Si 2p shift, eV": {"HSE06": 1.7, "r²SCAN": 1.75, "PBEsol": 1.54}, "parts_of_PBEsol's_shift_eV": {"initial_state": 0.84, "final_state": 0.7}}, {"atom": "Si93", "place": "0.5 Å into the Si₀.₅Ge₀.₅ from interface 1", "bonds_angstrom": {"H104": 1.491, "Si82": 2.367, "Ge87": 2.413, "Si92": 2.429}, "iao_charge": 0.09, "Si 2p shift, eV": {"HSE06": 0.19, "r²SCAN": 0.2, "PBEsol": 0.12}, "parts_of_PBEsol's_shift_eV": {"initial_state": -0.1, "final_state": 0.22}}, {"atom": "Si275", "place": "1.9 Å into the amorphous SiO₂ from interface 1", "bonds_angstrom": {"O205": 1.615, "O214": 1.616, "O100": 1.633, "O103": 1.633}, "iao_charge": 1.83, "Si 2p shift, eV": {"HSE06": 3.65, "r²SCAN": 3.75, "PBEsol": 3.35}, "parts_of_PBEsol's_shift_eV": {"initial_state": 1.41, "final_state": 1.94}}, {"atom": "Si217", "place": "3.0 Å into the amorphous SiO₂ from interface 1", "bonds_angstrom": {"O221": 1.603, "O129": 1.627, "O237": 1.641, "O272": 1.644}, "iao_charge": 1.82, "Si 2p shift, eV": {"HSE06": 3.94, "r²SCAN": 4.04, "PBEsol": 3.64}, "parts_of_PBEsol's_shift_eV": {"initial_state": 1.55, "final_state": 2.09}}, {"atom": "Si254", "place": "2.5 Å into the amorphous SiO₂ from interface 2", "bonds_angstrom": {"O120": 1.603, "O241": 1.609, "O214": 1.62, "O156": 1.628}, "iao_charge": 1.83, "Si 2p shift, eV": {"HSE06": 3.55, "r²SCAN": 3.64, "PBEsol": 3.27}, "parts_of_PBEsol's_shift_eV": {"initial_state": 1.11, "final_state": 2.16}}, {"atom": "Si131", "place": "2.6 Å into the amorphous SiO₂ from interface 3", "bonds_angstrom": {"O161": 1.601, "O213": 1.61, "O276": 1.657, "O258": 1.68}, "iao_charge": 1.83, "Si 2p shift, eV": {"HSE06": 4.6, "r²SCAN": 4.66, "PBEsol": 4.2}, "parts_of_PBEsol's_shift_eV": {"initial_state": 2.14, "final_state": 2.06}}, {"atom": "Si154", "place": "2.5 Å into the amorphous SiO₂ from interface 4", "bonds_angstrom": {"O171": 1.605, "O180": 1.614, "O177": 1.644, "O118": 1.648}, "iao_charge": 1.8, "Si 2p shift, eV": {"HSE06": 3.12, "r²SCAN": 3.22, "PBEsol": 2.85}, "parts_of_PBEsol's_shift_eV": {"initial_state": 0.89, "final_state": 1.96}}, {"atom": "Si257", "place": "2.4 Å into the amorphous SiO₂ from interface 4", "bonds_angstrom": {"O177": 1.618, "O117": 1.622, "O223": 1.631, "O213": 1.633}, "iao_charge": 1.83, "Si 2p shift, eV": {"HSE06": 3.83, "r²SCAN": 3.91, "PBEsol": 3.5}, "parts_of_PBEsol's_shift_eV": {"initial_state": 1.46, "final_state": 2.04}}, {"atom": "Si8", "place": "0.3 Å into the Si₀.₅Ge₀.₅ from interface 4", "bonds_angstrom": {"O108": 1.623, "O118": 1.648, "Si11": 2.384, "Si14": 2.401}, "iao_charge": 1.08, "Si 2p shift, eV": {"HSE06": 1.75, "r²SCAN": 1.78, "PBEsol": 1.57}, "parts_of_PBEsol's_shift_eV": {"initial_state": 0.85, "final_state": 0.72}}, {"atom": "Si5", "place": "0.6 Å into the Si₀.₅Ge₀.₅ from interface 4", "bonds_angstrom": {"O115": 1.642, "Si14": 2.322, "Si13": 2.345, "Si6": 2.431}, "iao_charge": 0.58, "Si 2p shift, eV": {"HSE06": 0.88, "r²SCAN": 0.88, "PBEsol": 0.77}, "parts_of_PBEsol's_shift_eV": {"initial_state": 0.35, "final_state": 0.42}}, {"atom": "Si10", "place": "1.7 Å into the Si₀.₅Ge₀.₅ from interface 4", "bonds_angstrom": {"Si4": 2.328, "Si18": 2.38, "Si1": 2.391, "Ge19": 2.396}, "iao_charge": -0.1, "Si 2p shift, eV": {"HSE06": -0.12, "r²SCAN": -0.13, "PBEsol": -0.13}, "parts_of_PBEsol's_shift_eV": {"initial_state": -0.26, "final_state": 0.13}}, {"atom": "Si12", "place": "1.8 Å into the Si₀.₅Ge₀.₅ from interface 4", "bonds_angstrom": {"Si3": 2.313, "Ge20": 2.369, "Si2": 2.379, "Ge17": 2.409}, "iao_charge": -0.11, "Si 2p shift, eV": {"HSE06": -0.23, "r²SCAN": -0.24, "PBEsol": -0.22}, "parts_of_PBEsol's_shift_eV": {"initial_state": -0.34, "final_state": 0.12}}, {"atom": "Si36", "place": "6.0 Å into the Si₀.₅Ge₀.₅ from interface 4", "bonds_angstrom": {"Si42": 2.362, "Si28": 2.366, "Si29": 2.368, "Si47": 2.372}, "iao_charge": 0.0, "Si 2p shift, eV": {"HSE06": 0.03, "r²SCAN": 0.02, "PBEsol": 0.02}, "parts_of_PBEsol's_shift_eV": {"initial_state": -0.06, "final_state": 0.08}}, {"atom": "Si41", "place": "7.4 Å into the Si₀.₅Ge₀.₅ from interface 4", "bonds_angstrom": {"Si38": 2.363, "Si54": 2.37, "Ge33": 2.396, "Ge49": 2.397}, "iao_charge": 0.05, "Si 2p shift, eV": {"HSE06": 0.07, "r²SCAN": 0.07, "PBEsol": 0.07}, "parts_of_PBEsol's_shift_eV": {"initial_state": 0.05, "final_state": 0.02}}, {"atom": "Si48", "place": "7.4 Å into the Si₀.₅Ge₀.₅ from interface 4", "bonds_angstrom": {"Si38": 2.358, "Ge56": 2.376, "Ge39": 2.382, "Ge53": 2.389}, "iao_charge": 0.07, "Si 2p shift, eV": {"HSE06": 0.0, "r²SCAN": 0.01, "PBEsol": 0.01}, "parts_of_PBEsol's_shift_eV": {"initial_state": 0.01, "final_state": 0.0}}], "agreement_of_the_functionals_on_those_shifts": {"margin": 0.1, "all methods": {"on_each_atom's_sign": {"agree": 15, "disagree": 0, "too_close_to_tell": 3}, "on_each_pair's_order": {"agree": 142, "disagree": 0, "too_close_to_tell": 11}}, "r²SCAN against HSE06": {"on_each_atom's_sign": {"agree": 15, "disagree": 0, "too_close_to_tell": 3}, "on_each_pair's_order": {"agree": 145, "disagree": 0, "too_close_to_tell": 8}, "mean_difference": 0.0383, "mean_absolute_difference_as_percent_of_the_mean_size": 2.5, "mean_absolute_difference_in_changes_between_atoms_as_percent_of_their_mean_size": 2.5}, "PBEsol against HSE06": {"on_each_atom's_sign": {"agree": 15, "disagree": 0, "too_close_to_tell": 3}, "on_each_pair's_order": {"agree": 142, "disagree": 0, "too_close_to_tell": 11}, "mean_difference": -0.148, "mean_absolute_difference_as_percent_of_the_mean_size": 8.9, "mean_absolute_difference_in_changes_between_atoms_as_percent_of_their_mean_size": 8.1}}, "PBEsol's initial-state shifts of all the Si atoms, with no hole": [{"layer": "Si₀.₅Ge₀.₅", "bonded_to": "three Ge and one Si", "atoms": 16, "mean_eV": 0.01, "range_eV": [-0.2, 0.17]}, {"layer": "Si₀.₅Ge₀.₅", "bonded_to": "two Ge and two O", "atoms": 3, "mean_eV": 0.84, "range_eV": [0.79, 0.88]}, {"layer": "Si₀.₅Ge₀.₅", "bonded_to": "two Ge, one O and one Si", "atoms": 1, "mean_eV": 0.67}, {"layer": "Si₀.₅Ge₀.₅", "bonded_to": "two Ge and two Si", "atoms": 10, "mean_eV": -0.03, "range_eV": [-0.34, 0.13]}, {"layer": "Si₀.₅Ge₀.₅", "bonded_to": "one Ge, one H, one O and one Si", "atoms": 2, "mean_eV": 0.22, "range_eV": [0.19, 0.24]}, {"layer": "Si₀.₅Ge₀.₅", "bonded_to": "two Si, one Ge and one H", "atoms": 2, "mean_eV": -0.22, "range_eV": [-0.34, -0.1]}, {"layer": "Si₀.₅Ge₀.₅", "bonded_to": "two O, one Ge and one Si", "atoms": 4, "mean_eV": 0.83, "range_eV": [0.63, 1.13]}, {"layer": "Si₀.₅Ge₀.₅", "bonded_to": "three Si and one Ge", "atoms": 4, "mean_eV": -0.31, "range_eV": [-0.47, -0.25]}, {"layer": "Si₀.₅Ge₀.₅", "bonded_to": "two O and two Si", "atoms": 3, "mean_eV": 0.81, "range_eV": [0.53, 1.05]}, {"layer": "Si₀.₅Ge₀.₅", "bonded_to": "three Si and one O", "atoms": 1, "mean_eV": 0.35}, {"layer": "Si₀.₅Ge₀.₅", "bonded_to": "four Si", "atoms": 10, "mean_eV": -0.12, "range_eV": [-0.39, -0.02]}, {"layer": "amorphous SiO₂ between interfaces 1 and 2", "bonded_to": "four O", "atoms": 13, "mean_eV": 1.27, "range_eV": [0.83, 1.7]}, {"layer": "amorphous SiO₂ between interfaces 3 and 4", "bonded_to": "four O", "atoms": 13, "mean_eV": 1.42, "range_eV": [0.6, 2.19]}], "median minutes for one hole on 32 CPUs, with each functional starting from the last one's orbitals": {"PBEsol": 20.1, "r²SCAN": 13.1, "HSE06": 93.4}, "run_times": ["single points of the ground state in VASP, in PBEsol, then r²SCAN, then HSE06 (289 atoms): 10,082 s on 32 vCPUs (AMD EPYC).", "single points with a core hole in VASP, in PBEsol, then r²SCAN, then HSE06, 18 runs (289 atoms): 4,456 to 10,169 s each on 32 vCPUs (AMD EPYC)."]}